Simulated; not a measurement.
{"series": "on hydroxylated anatase TiO₂(001), with 4.7 terminal OH per nm²: first TiL₄ binds at O–H and loses L as HL; and in this step the radical O replaces the grafted group's L, which leaves as a radical", "what_changes": "the ligand L", "about": "These values are gathered from the members' own records, and the series may have further members that aren't given here. A pair of members is compared in the methods that have both. The methods disagree on it if two put it in opposite orders, each by more than any stated margin, and it's otherwise too close to tell if one is within that margin. Signs are counted likewise. A percentage is null where the mean size is within the margin. Agreement between methods doesn't show that they're right.", "quantities": [{"quantity": "the reaction energy, in eV", "methods_and_checks": ["Plane-wave PAW DFT on slabs in the DFT code, with no zero-point terms. A learned potential proposed the structures, r²SCAN+rVV10 converged them, and any other method is a single point on those. This sort of step hasn't been checked against measurements. Where 17 of our saddles' energies from the gas were set against experiments, mostly for small molecules on silicon and metals, r²SCAN+rVV10 was off by 0.38 eV on average (70% of their mean size), and too low in 16. On the same structures the error was 0.30 eV (55%) in rev-vdW-DF2, 0.28 eV (51%) in RPBE. RPBE has no dispersion term, so can put a state that dispersion binds, as it does a large adsorbed molecule, far too high. The methods' agreement is therefore also counted without it."], "members": [{"member": "Cl", "r²SCAN+rVV10": -0.21, "HSE06-D3(BJ)": -0.11, "rev-vdW-DF2": -0.71, "RPBE": -1.07, "ωB97M-V": -0.1}, {"member": "NMe₂", "note": "Its own record lists a doubt. It counts from a metastable form of the surface, which other members may not.", "r²SCAN+rVV10": -2.89, "HSE06-D3(BJ)": -2.5, "rev-vdW-DF2": -3.01, "RPBE": -3.19}], "agreement": {"margin": 0.03, "all methods but RPBE": {"on_each_member's_sign": {"agree": 2, "disagree": 0}, "on_each_pair's_order": {"agree": 1, "disagree": 0}}, "all methods": {"on_each_member's_sign": {"agree": 2, "disagree": 0}, "on_each_pair's_order": {"agree": 1, "disagree": 0}}, "HSE06-D3(BJ) against r²SCAN+rVV10": {"on_each_member's_sign": {"agree": 2, "disagree": 0}, "on_each_pair's_order": {"agree": 1, "disagree": 0}, "mean_difference": 0.245, "mean_absolute_difference_as_percent_of_the_mean_size": 15.8, "mean_absolute_difference_in_changes_between_members_as_percent_of_their_mean_size": 10.8}, "rev-vdW-DF2 against r²SCAN+rVV10": {"on_each_member's_sign": {"agree": 2, "disagree": 0}, "on_each_pair's_order": {"agree": 1, "disagree": 0}, "mean_difference": -0.31, "mean_absolute_difference_as_percent_of_the_mean_size": 20.0, "mean_absolute_difference_in_changes_between_members_as_percent_of_their_mean_size": 14.2}, "RPBE against r²SCAN+rVV10": {"on_each_member's_sign": {"agree": 2, "disagree": 0}, "on_each_pair's_order": {"agree": 1, "disagree": 0}, "mean_difference": -0.58, "mean_absolute_difference_as_percent_of_the_mean_size": 37.4, "mean_absolute_difference_in_changes_between_members_as_percent_of_their_mean_size": 20.9}}}]}